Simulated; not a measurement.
{"material": "Hf0.5Zr0.5O2 with Y on 3.12% of the cation sites and Ta on 3.12% of the cation sites, stress-free", "series": ["Hf0.5Zr0.5O2 with 1 X on cation sites and 1 Ta on cation sites, in a cell of 32 formula units, stress-free: the element X changes", "Hf0.5Zr0.5O2 with 1 Y on cation sites and 1 X on cation sites, in a cell of 32 formula units, stress-free: the element X changes", "Fluorite oxides with 1 Y on cation sites and 1 Ta on cation sites, in a cell of 32 formula units, stress-free: the host changes", "Hf0.5Zr0.5O2 with n Y on cation sites and n Ta on cation sites, in a cell of 32 formula units, stress-free: the number n changes"], "method": "Plane-wave PAW DFT in our DFT code, with static nuclei, in a neutral periodic cell of 32 formula units, Hf15Zr15YTaO64. Structures were searched with the learned potential PET-MAD, which also proposed the steps, and relaxed on r²SCAN+rVV10's forces at the k-point (¼, ¼, ¼). Values in r²SCAN, PBEsol and LDA are each relaxed again in that functional, on its own lattice, and HSE06's are single points on the r²SCAN+rVV10 structures. Energies, gaps and charges are taken on four k-points that include Γ, after a search for lower electronic states, which also tries spin in the main method, and in the others if the gap is narrow. A gap is between the last filled and the first empty level there, a defect's included. The smooth cutoff is centred at 570 eV, or 510 eV in HSE06. The cell's edges are free and its angles held, but for the monoclinic phase's own. The polar phase's long axis is a, its polar and spacer layers alternate along b, and its polar axis is c. Space groups are those of the pure oxides. Each phase was tested for a plateau by relaxing its atoms further, towards 0.001 eV/Å, and then its cell if they moved, and any fall of over 0.5 meV per formula unit was kept. The cations are in one fixed quasi-random arrangement. Coordinations are Hoppe's effective ones, with their weighted bond lengths. The search for the tetragonal phase leans against forms in which Hf and Zr lose their eighth bond, and of two searches for a sevenfold phase, one that keeps it whole is preferred to one that half collapses. Two cells' levels are lined up by the mean electrostatic potential at their O atoms. There is no vibrational, surface or interface energy.", "known_errors": ["The checks against measurements give mean differences, for r²SCAN+rVV10 unless another method is named. Our marks were set beforehand. A value's is in brackets, and changes between compositions or stresses have to be within 50% of their size, with 80% going the right way.", "The polar phase's lattice constants, against measured ones of HfO2 with Ce, Y or Zr and of ZrO2: 0.6% off on 16 values (mark 1%). This met our marks.", "The HSE06 gap, against a film of Hf0.5Zr0.5O2: 6% too high on 1 value (mark 10%). This met our marks.", "The tetragonal phase's energy over the monoclinic's at 0 K, against the heats of that change in hot HfO2 and ZrO2: 28% too high on 2 values (mark 30%); the change is 98% off. This missed our marks.", "Whether the dopants with which one lab found a high remanent polarisation (Y, La, Sr, Ba, Nd, Sm and Er) favour polar over monoclinic HfO2, at 6.25%, more than those with a low one (Al, Ga, In, Mg, Co and Ni): 42 of 42 pairs go the right way. This met our marks. The order within either group wasn't tested.", "Which way HfO2's phases move with more Y, Sr, Ba, Mg or Ce, against experiment: 5 of 6 go the right way. This met our marks. The wrong one is Mg's.", "Other dopants weren't checked, nor the effects of vacancies or strain.", "VASP's r²SCAN+rVV10 differs by 6% on 23 energies (of 36 meV per formula unit on average).", "In undoped crystals, on 33 energies (of 47 meV per formula unit on average), the differences from the RPA are 6% for r²SCAN+rVV10, 33% for r²SCAN, 13% for PBEsol, 35% for LDA and 50% for HSE06.", "A doped cell's stress-free phases are searched twice, the second time harder. So a lower form may remain.", "Another quasi-random arrangement of the dopants changed 84 energies between phases by 24% on average, and 28 meV per formula unit at most."], "doubts": ["Some of these results are doubtful; see the notes after them."], "energy_over_the_polar_phase_meV_per_formula_unit": {"monoclinic (P2₁/c)": {"r²SCAN+rVV10": -35.7, "r²SCAN": -52.1, "PBEsol": -53.2, "LDA": -41.2, "HSE06": -61.6, "methods_agree_on_the_sign": "yes"}, "antipolar orthorhombic (Pbca)": {"r²SCAN+rVV10": -17.1, "r²SCAN": -13.0, "PBEsol": -14.2, "LDA": -16.3, "HSE06": -10.4, "methods_agree_on_the_sign": "yes"}, "tetragonal (P4₂/nmc)": {"r²SCAN+rVV10": 48.4, "r²SCAN": 50.4, "PBEsol": 45.8, "LDA": 34.9, "HSE06": 49.1, "methods_agree_on_the_sign": "yes"}, "non-polar orthorhombic (Pbcn)": {"r²SCAN+rVV10": 81.7, "r²SCAN": 40.4, "PBEsol": 79.5, "HSE06": 14.8, "methods_agree_on_the_sign": "yes among these, but there is no value in LDA"}}, "lowest_of_these": {"r²SCAN+rVV10": "monoclinic", "r²SCAN": "monoclinic", "PBEsol": "monoclinic", "LDA": "monoclinic", "HSE06": "monoclinic"}, "r²SCAN+rVV10_over_the_polar_phase_in_two_other_quasi_random_arrangements_searched_once_meV_per_formula_unit": [{"monoclinic": -35.7, "antipolar": -16.7, "tetragonal": 43.5, "Pbcn": 79.0}, {"monoclinic": -36.3, "antipolar": -15.9, "tetragonal": 48.0, "Pbcn": 81.1}], "changes": {"from": "Hf0.5Zr0.5O2, stress-free", "the monoclinic (P2₁/c) phase's energy over the polar phase's, in meV per formula unit": {"r²SCAN+rVV10": 3.2, "r²SCAN": 3.6, "PBEsol": 3.2, "LDA": 3.0, "HSE06": 4.0, "methods_agree_on_the_sign": "yes"}, "the antipolar orthorhombic (Pbca) phase's energy over the polar phase's, in meV per formula unit": {"r²SCAN+rVV10": -0.3, "r²SCAN": 0.0, "PBEsol": -0.2, "LDA": -0.4, "HSE06": 0.1, "methods_agree_on_the_sign": "too close to tell"}, "the tetragonal (P4₂/nmc) phase's energy over the polar phase's, in meV per formula unit": {"r²SCAN+rVV10": -5.5, "r²SCAN": -6.0, "PBEsol": -4.7, "LDA": -4.3, "HSE06": -5.1, "methods_agree_on_the_sign": "yes"}, "the non-polar orthorhombic (Pbcn) phase's energy over the polar phase's, in meV per formula unit": {"r²SCAN+rVV10": -6.6, "r²SCAN": -6.1, "PBEsol": -6.0, "HSE06": -4.7, "methods_agree_on_the_sign": "yes among these, but there is no value in LDA"}, "the polar phase's gap, in eV": {"r²SCAN+rVV10": -0.38, "r²SCAN": -0.36, "PBEsol": -0.33, "LDA": -0.35, "HSE06": -0.38, "methods_agree_on_the_sign": "yes"}, "the polar phase's last filled and first empty levels, in eV": {"HSE06": [0.02, -0.36]}}, "phases": {"polar orthorhombic (Pca2₁)": {"search": "PET-MAD relaxed 51 starts, of which 51 kept this phase, and r²SCAN+rVV10 refined 2.", "r²SCAN+rVV10": {"a_b_c_A": [5.254, 5.045, 5.068], "volume_per_cation_site_A3": 33.59, "by_element": {"Y": {"coordination": 6.8, "bond_A": 2.258, "bader_charge_e": 2.25}, "Hf": {"coordination": 6.8, "bond_A": 2.133, "bader_charge_e": 2.73}, "Zr": {"coordination": 6.7, "bond_A": 2.144, "bader_charge_e": 2.69}, "Ta": {"coordination": 6.6, "bond_A": 2.046, "bader_charge_e": 3.04}, "O": {"coordination": 3.4, "bond_A": 2.136, "bader_charge_e": -1.35}}, "mean_anion_shifts_from_fluorite_A": {"tetragonal_along_a": 0.354, "polar_along_c": 0.286, "antipolar_along_c": 0.282}, "rms_shift_from_the_pure_phase_A": 0.05}, "r²SCAN": {"a_b_c_A": [5.271, 5.056, 5.084]}, "PBEsol": {"a_b_c_A": [5.246, 5.039, 5.062]}, "LDA": {"a_b_c_A": [5.201, 5.002, 5.019]}, "gap_eV": {"r²SCAN+rVV10": 4.2, "r²SCAN": 4.22, "PBEsol": 3.7, "LDA": 3.7, "HSE06": 5.34}}, "monoclinic (P2₁/c)": {"search": "PET-MAD relaxed 51 starts, of which 51 kept this phase, and r²SCAN+rVV10 refined 2.", "r²SCAN+rVV10": {"a_b_c_A": [5.273, 5.113, 5.212], "angles_deg": [90.0, 90.0, 99.1], "volume_per_cation_site_A3": 34.69, "by_element": {"Y": {"coordination": 6.8, "bond_A": 2.25, "bader_charge_e": 2.24}, "Hf": {"coordination": 6.7, "bond_A": 2.129, "bader_charge_e": 2.72}, "Zr": {"coordination": 6.7, "bond_A": 2.14, "bader_charge_e": 2.68}, "Ta": {"coordination": 6.6, "bond_A": 2.045, "bader_charge_e": 3.04}, "O": {"coordination": 3.4, "bond_A": 2.134, "bader_charge_e": -1.35}}}, "r²SCAN": {"a_b_c_A": [5.314, 5.138, 5.207], "angles_deg": [90.0, 90.0, 99.4]}, "PBEsol": {"a_b_c_A": [5.284, 5.117, 5.197], "angles_deg": [90.0, 90.0, 99.6]}, "LDA": {"a_b_c_A": [5.228, 5.071, 5.165], "angles_deg": [90.0, 90.0, 99.5]}, "gap_eV": {"r²SCAN+rVV10": 4.12, "r²SCAN": 4.08, "PBEsol": 3.57, "LDA": 3.58, "HSE06": 5.22}, "last_filled_and_first_empty_levels'_shifts_from_the_polar_phase_eV": {"HSE06": [0.01, -0.11]}}, "antipolar orthorhombic (Pbca)": {"search": "PET-MAD relaxed 51 starts, of which 51 kept this phase, and r²SCAN+rVV10 refined 2.", "r²SCAN+rVV10": {"a_b_c_A": [5.241, 5.017, 5.071], "volume_per_cation_site_A3": 33.33, "by_element": {"Y": {"coordination": 6.9, "bond_A": 2.262, "bader_charge_e": 2.25}, "Hf": {"coordination": 6.8, "bond_A": 2.136, "bader_charge_e": 2.73}, "Zr": {"coordination": 6.8, "bond_A": 2.147, "bader_charge_e": 2.69}, "Ta": {"coordination": 6.7, "bond_A": 2.051, "bader_charge_e": 3.04}, "O": {"coordination": 3.4, "bond_A": 2.138, "bader_charge_e": -1.35}}}, "r²SCAN": {"a_b_c_A": [5.251, 5.031, 5.085]}, "PBEsol": {"a_b_c_A": [5.235, 5.011, 5.064]}, "LDA": {"a_b_c_A": [5.195, 4.972, 5.021]}, "gap_eV": {"r²SCAN+rVV10": 4.24, "r²SCAN": 4.22, "PBEsol": 3.72, "LDA": 3.74, "HSE06": 5.37}, "last_filled_and_first_empty_levels'_shifts_from_the_polar_phase_eV": {"HSE06": [-0.13, -0.1]}}, "tetragonal (P4₂/nmc)": {"search": "PET-MAD relaxed 51 starts, of which 51 kept this phase, and r²SCAN+rVV10 refined 8.", "r²SCAN+rVV10": {"a_b_c_A": [5.196, 5.071, 5.067], "volume_per_cation_site_A3": 33.38, "by_element": {"Y": {"coordination": 7.7, "bond_A": 2.295, "bader_charge_e": 2.26}, "Hf": {"coordination": 6.6, "bond_A": 2.14, "bader_charge_e": 2.74}, "Zr": {"coordination": 6.7, "bond_A": 2.152, "bader_charge_e": 2.7}, "Ta": {"coordination": 4.5, "bond_A": 1.942, "bader_charge_e": 3.0}, "O": {"coordination": 3.3, "bond_A": 2.142, "bader_charge_e": -1.36}}, "rms_shift_from_the_pure_phase_A": 0.07, "share_of_Hf_and_Zr_with_eight_bonds_of_those_that_vacancies_allow": 1}, "r²SCAN": {"a_b_c_A": [5.225, 5.083, 5.08]}, "PBEsol": {"a_b_c_A": [5.18, 5.064, 5.06]}, "LDA": {"a_b_c_A": [5.112, 5.025, 5.02]}, "gap_eV": {"r²SCAN+rVV10": 4.45, "r²SCAN": 4.46, "PBEsol": 3.95, "LDA": 3.88, "HSE06": 5.59}, "last_filled_and_first_empty_levels'_shifts_from_the_polar_phase_eV": {"HSE06": [-0.17, 0.08]}}, "non-polar orthorhombic (Pbcn)": {"search": "PET-MAD relaxed 51 starts, of which 51 kept this phase, and r²SCAN+rVV10 refined 2.", "r²SCAN+rVV10": {"a_b_c_A": [5.689, 4.96, 5.206], "volume_per_cation_site_A3": 36.72, "by_element": {"Y": {"coordination": 5.9, "bond_A": 2.23, "bader_charge_e": 2.27}, "Hf": {"coordination": 5.8, "bond_A": 2.08, "bader_charge_e": 2.74}, "Zr": {"coordination": 5.8, "bond_A": 2.095, "bader_charge_e": 2.7}, "Ta": {"coordination": 5.7, "bond_A": 1.988, "bader_charge_e": 3.05}, "O": {"coordination": 2.9, "bond_A": 2.086, "bader_charge_e": -1.36}}}, "r²SCAN": {"a_b_c_A": [5.735, 4.952, 5.232]}, "PBEsol": {"a_b_c_A": [5.697, 4.95, 5.202]}, "gap_eV": {"r²SCAN+rVV10": 4.75, "r²SCAN": 4.75, "PBEsol": 4.24, "HSE06": 5.89}, "last_filled_and_first_empty_levels'_shifts_from_the_polar_phase_eV": {"HSE06": [-0.37, 0.18]}}}, "r²SCAN+rVV10_structure_of_the_polar_phase": {"cell_A": [[10.508, 0.0, 0.0], [0.0, 10.09, 0.0], [0.0, 0.0, 10.137]], "fractional_positions": {"Y": "0.0125 0.0071 0.0007", "Hf": "0.0169 0.0092 0.5001; 0.9848 0.2398 0.7497; 0.0161 0.5093 0.5005; 0.9828 0.7425 0.2526; 0.2663 0.2419 0.5001; 0.2663 0.7415 0.5008; 0.4854 0.2426 0.2524; 0.4842 0.2405 0.7507; 0.5165 0.5080 0.9999; 0.5168 0.5065 0.5010; 0.4837 0.7412 0.2486; 0.7339 0.0099 0.7505; 0.7653 0.2418 0.0005; 0.7671 0.2411 0.5016; 0.7668 0.7402 0.9980", "Zr": "0.9842 0.2421 0.2515; 0.0141 0.5082 0.9996; 0.9831 0.7416 0.7499; 0.2344 0.0091 0.2511; 0.2345 0.0087 0.7479; 0.2638 0.2401 0.9967; 0.2348 0.5077 0.7503; 0.2671 0.7423 0.9978; 0.5155 0.0088 0.0008; 0.5157 0.0080 0.4992; 0.4862 0.7408 0.7491; 0.7349 0.0105 0.2488; 0.7335 0.5099 0.2503; 0.7346 0.5065 0.7493; 0.7650 0.7426 0.5007", "Ta": "0.2332 0.5101 0.2494", "O": "0.1360 0.1511 0.1302; 0.1172 0.1454 0.3776; 0.1326 0.1452 0.6227; 0.1234 0.1521 0.8699; 0.0704 0.4172 0.1891; 0.1868 0.4130 0.4235; 0.0668 0.4089 0.6776; 0.1843 0.4125 0.9338; 0.1399 0.6404 0.1299; 0.1178 0.6428 0.3735; 0.1351 0.6431 0.6234; 0.1161 0.6427 0.8759; 0.0717 0.9064 0.1927; 0.1863 0.9117 0.4368; 0.0648 0.9114 0.6803; 0.1903 0.9065 0.9241; 0.3839 0.1132 0.1265; 0.3669 0.1078 0.3761; 0.3840 0.1077 0.6244; 0.3688 0.1043 0.8747; 0.3139 0.3517 0.1885; 0.4342 0.3395 0.4325; 0.3156 0.3388 0.6801; 0.4325 0.3409 0.9301; 0.3807 0.6003 0.1284; 0.3604 0.6022 0.3710; 0.3844 0.6049 0.6222; 0.3687 0.6047 0.8751; 0.3202 0.8412 0.1785; 0.4342 0.8367 0.4290; 0.3177 0.8384 0.6784; 0.4379 0.8372 0.9319; 0.6318 0.1477 0.1258; 0.6169 0.1470 0.3756; 0.6342 0.1451 0.6258; 0.6152 0.1450 0.8755; 0.5651 0.4100 0.1803; 0.6839 0.4099 0.4320; 0.5649 0.4089 0.6800; 0.6815 0.4092 0.9317; 0.6313 0.6458 0.1254; 0.6125 0.6437 0.3759; 0.6337 0.6425 0.6251; 0.6178 0.6437 0.8760; 0.5664 0.9110 0.1831; 0.6843 0.9116 0.4312; 0.5660 0.9113 0.6808; 0.6852 0.9116 0.9313; 0.8768 0.1135 0.1303; 0.8678 0.1066 0.3776; 0.8842 0.1045 0.6249; 0.8605 0.1129 0.8707; 0.8194 0.3470 0.1777; 0.9339 0.3412 0.4327; 0.8171 0.3386 0.6800; 0.9359 0.3383 0.9318; 0.8847 0.6096 0.1251; 0.8667 0.6062 0.3757; 0.8843 0.6047 0.6241; 0.8653 0.5984 0.8752; 0.8185 0.8423 0.1778; 0.9347 0.8395 0.4310; 0.8142 0.8402 0.6800; 0.9293 0.8277 0.9255"}}, "notes_on_the_results": {"doubts": ["In LDA, the Pbcn phase relaxed to a structure nearer to the polar phase. It ended 0.05 Å rms from the pure polar phase, with 0 atoms over 0.7 Å from its sites, and 2% of the way to another variant of it."]}, "run_times": ["one phase's search with PET-MAD, and its r²SCAN+rVV10 relaxations in our DFT code, 20 runs (96 atoms): 143 to 877 s each on 8 vCPUs (AMD EPYC).", "tighter r²SCAN+rVV10 relaxations of the phases in our DFT code, 15 runs (96 atoms): 54 to 254 s each on 8 vCPUs (AMD EPYC, Intel Xeon).", "r²SCAN+rVV10 single points in our DFT code, with a search for lower electronic states and Bader charges (96 atoms): 1,063 s on 16 vCPUs (Intel Xeon).", "the phases, bands and saddle relaxed again in r²SCAN, in our DFT code, with steps from PET-MAD (96 atoms): 2,404 s on 8 vCPUs (AMD EPYC).", "tighter r²SCAN relaxations of the phases in our DFT code (96 atoms): 1,137 s on 8 vCPUs (Intel Xeon).", "r²SCAN single points in our DFT code, with a search for lower electronic states (96 atoms): 547 s on 16 vCPUs (AMD EPYC).", "the phases, bands and saddle relaxed again in PBEsol, in our DFT code, with steps from PET-MAD (96 atoms): 1,275 s on 8 vCPUs (AMD EPYC).", "tighter PBEsol relaxations of the phases in our DFT code (96 atoms): 227 s on 8 vCPUs (AMD EPYC).", "PBEsol single points in our DFT code, with a search for lower electronic states (96 atoms): 118 s on 16 vCPUs (AMD EPYC).", "the phases, bands and saddle relaxed again in LDA, in our DFT code, with steps from PET-MAD (96 atoms): 2,363 s on 8 vCPUs (AMD EPYC).", "tighter LDA relaxations of the phases in our DFT code (96 atoms): 422 s on 8 vCPUs (Intel Xeon).", "LDA single points in our DFT code, with a search for lower electronic states (96 atoms): 100 s on 16 vCPUs (AMD EPYC).", "HSE06 single points in our DFT code, with a search for lower electronic states (96 atoms): 73 s on one H200.", "r²SCAN+rVV10 single points in our DFT code, with a search for lower electronic states, 3 runs (96 atoms): 139 to 196 s each on 16 vCPUs (AMD EPYC).", "HSE06 single points in our DFT code, with a search for lower electronic states (96 atoms): 81 s on one H100."]}